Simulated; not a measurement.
{"formula": "K2ZnSn", "space_group": "Cmcm", "property": "effective masses", "method": {"name": "r²SCAN without spin–orbit coupling or phonons, as the bare bands' conductivity masses, averaged over each edge's carriers at 300 K", "program": "The DFT code and BoltzTraP2 26.3.1", "known_error": "In our tests against HSE06 with spin–orbit coupling, r²SCAN's mean masses were 8% off for the electrons of 12 semiconductors and 13% off for the holes of nine, which were mostly too light."}, "notes": ["A carrier's mass is the harmonic mean over directions.", "The distance to the next band is the least at one k-point, among the states within 0.1 eV of the edge.", "Coordinates of k are in the reciprocal axes of the conventional cell."], "caution": "The crystal's structure or ground state is in some doubt; see the notes after the results.", "values": {"electron_mass_mₑ": 0.8, "electron_masses_by_direction_mₑ": {"along c": 0.49, "along a": 0.83, "along b": 2.1}, "electron_density_of_states_mass_mₑ": 1.2, "effective_density_of_conduction_states_at_300_K_per_cm3": 3.1e+19, "conduction_bottom_at": "near k = (0, 0.08, 0)", "distance_to_the_next_conduction_band_eV": 0.62, "hole_mass_mₑ": 0.91, "hole_masses_by_direction_mₑ": {"along a": 0.69, "along c": 0.73, "along b": 2.2}, "hole_density_of_states_mass_mₑ": 0.98, "effective_density_of_valence_states_at_300_K_per_cm3": 2.4e+19, "valence_top_at": "zone-boundary point k = (1, 0, 0)", "distance_to_the_next_valence_band_eV": 0.59}, "structure": {"cell": {"a": 10.882, "b": 8.205, "c": 6.358}, "sites": [["K", "8g", 0.1693, 0.3514, 0.25], ["Zn", "4a", 0, 0, 0], ["Sn", "4c", 0, 0.7513, 0.25]], "relaxed_in": "r²SCAN", "starting_structure": "a calculated one, made by putting other elements into a structure from the Materials Project or the Crystallography Open Database and relaxing it with the learned potential PET-OMat"}, "ground_state": {"method": "r²SCAN", "program": "dft", "energy_above_hull_meV_per_atom": 0, "magnetic_order": "none"}, "notes_on_the_results": {"notes": ["The remaining notes are on the crystal's structure and ground state.", "In r²SCAN, a gap as narrow as this crystal's is often half the real one, or less."]}, "run_times": {"this_property": ["r²SCAN single point with band energies, 2 runs (8 atoms, 105 k-points): 13 s (bands at 1 k-point) and 24 s (bands at 39 k-points) on 4 vCPUs (Intel Xeon).", "r²SCAN single point with band energies, 5 runs (8 atoms, 105 k-points): from 7 s (bands at 320 k-points) to 31 s (bands at 245 k-points) on 16 vCPUs, summing to 71 s.", "BoltzTraP2, band interpolation and Boltzmann transport (8 atoms, 3 bands, 586 irreducible k-points): 12 s on 4 vCPUs (AMD EPYC).", "Together these used 22 vCPU-minutes."]}}